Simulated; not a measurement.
{"formula": "CuInTe2", "space_group": "I-42d", "property": "electronic permittivity and Born charges", "method": {"name": "HSE06 perturbation theory, with the ions held, on the structure from r²SCAN+rVV10", "program": "dft", "known_error": "In our tests of HSE06 on 19 crystals without moments, the electronic permittivity was typically 2% from the measured one, and at worst 35% too low."}, "notes": ["The structure's stability wasn't tested in HSE06.", "The remaining notes are on the crystal's structure and ground state.", "The ground state's two gaps alone don't show whether spin–orbit coupling has inverted the bands.", "r²SCAN+rVV10 puts Cu's and Ag's filled d levels too high, so such a compound's gap is typically 0.6 to 1.1 eV too narrow, and can close.", "With spin–orbit coupling a gap in r²SCAN+rVV10 is usually too narrow, unless the bands are inverted, so it needn't be nearer the real one than the gap without."], "caution": "Some of these results are doubtful; see the notes after them.", "values": {"electronic_permittivity": null, "refractive_index": null, "principal_refractive_indices": null, "birefringence": null, "reflectance_below_the_gap": null, "electronic_polarisability_Å3_per_formula_unit": null, "electronic_permittivity_tensor": null, "born_charges_e": null}, "structure": {"cell": {"a": 6.199, "c": 12.415}, "sites": [["Cu", "4a", 0, 0, 0], ["In", "4b", 0, 0, 0.5], ["Te", "8d", 0.2156, 0.25, 0.125]], "relaxed_in": "r²SCAN+rVV10", "starting_structure": "a measured one from the Crystallography Open Database"}, "ground_state": {"method": "r²SCAN+rVV10", "program": "dft", "energy_above_hull_meV_per_atom": 0, "magnetic_order": "none"}, "notes_on_the_results": {"notes": ["The numbers that follow are only as calculated, and are too unsure to count as results. The response to a field didn't converge with the k-points of our usual mesh, and no finer one was run.", "Electronic permittivity ε∞, with the ions held: 8.78 in the plane of a and b and 8.50 along c, with a mean of 8.69. Well below the gap and above the vibrations, the mean gives a refractive index of 2.947, and the birefringence is 0.046, with the lower index for a field along c.", "Born charges in e, as means over directions: Cu +0.86, In +2.76, Te −1.81 (principal values −2.36, −1.59 and −1.47).", "Where the gap without exact exchange is narrow or closed, as it is here, HSE06's electronic permittivity can be far off.", "Spin–orbit coupling may invert the bands, and these values, which leave it out, could then be far off."]}, "run_times": {"this_property": ["HSE06 single point (8 atoms, 32 k-points): 1.9 min on 16 vCPUs (Intel Xeon).", "HSE06 DFPT permittivity and Born charges with their ground state (8 atoms, 32 k-points): 15 min on 16 vCPUs (Intel Xeon).", "Together these used 4.4 vCPU-hours."]}}